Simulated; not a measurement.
{"formula": "Sr2IrPdIn4", "space_group": "Amm2", "property": "Bader charges", "method": {"name": "r²SCAN, with Bader's analysis of the density", "program": "our DFT code", "known_error": "In our tests on over 100 crystals, our DFT code's and VASP's mean charges of an element differed by 0.01 e in the median, and by about 0.3 e at most, in perchlorates, where our DFT code's match a calculation with all the electrons."}, "notes": ["Sites are numbered by element in the order of the structure's list, and are given only where an element's atoms differ by 0.05 e or more.", "A Bader charge is not an oxidation state: in a salt it's usually smaller, and in an alloy it also counts how the atoms share the space.", "Our own script averages the atoms' charges, and gives any maximum of the density on a bond between two like atoms of a non-metal or metalloid to those atoms.", "Electrons between the atoms, as in an electride, count as an atom's unless the density has a maximum there.", "The values leave out spin–orbit coupling."], "values": {"mean_charges_e": {"Sr": 1.36, "Ir": -1.52, "Pd": -1.11, "In": -0.02}, "charges_of_unlike_sites_e": {"In1": 0.02, "In2": -0.05}, "mean_basin_volumes_Å3": {"Sr": 19.6, "Ir": 27.9, "Pd": 24.8, "In": 26.0}}, "structure": {"cell": {"a": 7.949, "b": 4.485, "c": 10.986}, "sites": [["Sr", "2a", 0, 0, 0], ["Sr", "2b", 0.5, 0, 0.1179], ["Ir", "2a", 0, 0, 0.2779], ["Pd", "2b", 0.5, 0, 0.8403], ["In", "4c", 0.1926, 0, 0.7161], ["In", "4c", 0.3021, 0, 0.4034]], "relaxed_in": "r²SCAN", "starting_structure": "a calculated one from the Open Quantum Materials Database"}, "ground_state": {"method": "r²SCAN", "program": "our DFT code", "energy_above_hull_meV_per_atom": 1, "magnetic_order": "none"}, "run_times": {"this_property": ["Our DFT code, r²SCAN single point with Bader charges (8 atoms, 480 k-points): 55 s on 4 vCPUs (AMD EPYC)."]}}